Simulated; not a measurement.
{"formula": "TaWSi4", "space_group": "C2/m", "property": "relaxed structure and formation energy", "method": {"name": "r²SCAN", "program": "our DFT code", "known_error": "On alloys and other crystals with few anions or none in our tests, it missed measured formation enthalpies by 0.05 eV per atom and volumes by 1.5% on average. Its competing phases and elements may have used any of our builds. Put on one zero, their energies agreed within 0.13 meV per atom in nine of ten, but about one magnetic run in fifty ended in another state."}, "notes": ["A learned potential took the relaxation's first steps, and DFT finished it. No distortion of lower symmetry was looked for, except any that an order of spins or orbitals brings, so the crystal may be unstable against one.", "The values with spin–orbit coupling rest on a further run, with no atom moved. All the others leave it out. In our tests on six compounds, our DFT code and VASP differed by 0.01 eV per atom on average in the coupling's effect on the formation energy.", "The hull is built from a list of measured and predicted phases of these elements, in the same method. Most of those were relaxed by a learned potential and then loosely by DFT, which in a few left the potential's cell as it was.", "In our tests the cohesive energies of 22 transition metals missed by 0.4 eV per atom on average, and a compound carries its elements' errors in proportion.", "The states at the Fermi level are averaged over about 0.1 eV.", "A label such as Si1 counts that element's sites, in the structure's order.", "The formation energy is relative to bcc Ta, bcc W and diamond Si.", "Our list of phases has no other structure of this formula, so none was compared."], "structure": {"cell": {"a": 8.594, "b": 3.237, "c": 6.489, "beta": 112.08}, "sites": [["Ta", "2a", 0, 0, 0], ["W", "2c", 0, 0, 0.5], ["Si", "4i", 0.3338, 0, 0.1713], ["Si", "4i", 0.3337, 0, 0.6631]], "relaxed_in": "r²SCAN", "before_relaxation": {"source": "a calculated one from the Alexandria database", "space_group": "C2/m", "cell": {"a": 8.653, "b": 3.256, "c": 6.523, "beta": 112.03}, "sites": [["Ta", "2a", 0, 0, 0], ["W", "2c", 0, 0, 0.5], ["Si", "4i", 0.3336, 0, 0.1713], ["Si", "4i", 0.3338, 0, 0.6633]]}}, "values": {"formation_energy_eV_per_atom": -0.348, "energy_above_hull_meV_per_atom": 38, "cohesive_energy_eV_per_atom": 6.11, "band_gap_eV": 0.0, "states_at_fermi_level_per_eV_per_atom": 0.23, "unenhanced_sommerfeld_coefficient_mJ_per_K2_per_mol_of_atoms": 0.53, "density_g_per_cm3": 9.47, "volume_Å3_per_atom": 13.94, "magnetic_order": "none", "formation_energy_with_spin_orbit_eV_per_atom": -0.336, "band_gap_with_spin_orbit_eV": 0.0, "states_at_fermi_level_with_spin_orbit_per_eV_per_atom": 0.23, "dimensions_of_bonding": 3, "is_polar": false, "nearest_neighbours_Å": {"Si–Si": 2.62, "W–Si": 2.63, "Ta–Si": 2.66}, "neighbours": {"Ta": "10 Si at 2.66 Å, 2 Ta at 3.24 Å and 2 W at 3.24 Å", "W": "10 Si (8 at 2.63 and 2 at 2.66 Å), 2 W at 3.24 Å and 2 Ta at 3.24 Å", "Si1": "2 W at 2.63 Å, 5 Si (3 at 2.65 and 2 at 2.69 Å) and 3 Ta at 2.66 Å", "Si2": "5 Si (2 at 2.62 and 3 at 2.65 Å), 3 W (2 at 2.63 and 1 at 2.66 Å) and 2 Ta at 2.66 Å"}, "lowest_mixture_of_other_formulas": [{"formula": "TaSi2", "space_group": "P6_422", "share_of_atoms": 0.5, "formation_energy_eV_per_atom": -0.46, "structure_is_from": "the Materials Project"}, {"formula": "WSi2", "space_group": "I4/mmm", "share_of_atoms": 0.5, "formation_energy_eV_per_atom": -0.312, "structure_is_from": "the Materials Project"}], "energy_above_that_mixture_meV_per_atom": 38}, "notes_on_the_results": {"notes": ["The relaxed crystal is itself among the listed phases, one from Alexandria.", "No lower state came from starting with parallel or opposed spins."]}, "run_times": {"relaxation_and_ground_state": ["The learned potential PET-MAD, first guess at the structure, which DFT may not use (6 atoms): 11 s on 4 vCPUs (AMD EPYC).", "Our DFT code, r²SCAN single point, 8 runs (6 atoms): from 8 s (484 k-points, light settings) to 16 s (480 k-points, spin-polarised, light settings) on 4 vCPUs (AMD EPYC), summing to 94 s.", "Our DFT code, r²SCAN single point, 4 runs (12 atoms, spin-polarised, light settings): from 7 s to 11 s (both of those: 240 k-points) on 16 vCPUs, summing to 33 s.", "Our DFT code, r²SCAN relaxation, 2 runs (6 atoms): 7 s (480 k-points, 6 steps) and 11 s (1,152 k-points, 4 steps) on 16 vCPUs (AMD EPYC).", "Our DFT code, r²SCAN single point with band energies (6 atoms, 576 k-points, bands at 766 k-points): 7 s on 16 vCPUs (AMD EPYC).", "Our DFT code, r²SCAN single point with density of states (6 atoms, 240 k-points, 1,920-point k-mesh for the density of states): 6 s on 16 vCPUs (AMD EPYC).", "Our DFT code, r²SCAN+SOC single point with density of states (6 atoms, 240 k-points, 1,920-point k-mesh for the density of states): 18 s on 16 vCPUs (AMD EPYC).", "Together these used 29 vCPU-minutes."]}}